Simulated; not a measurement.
{"film": "amorphous InGaZnO₄ (cooled at 3 K/ps)", "defect": "one H in an oxygen vacancy", "method": "Plane-wave PAW DFT in VASP 6.6.1, with the potentials In_d, Ga_d_GW, Zn, O and H, at 450 eV, in a periodic amorphous cell of about 72 metal atoms, made self-consistent at the one k-point (¼, ¼, ¼). Each run begins with a rough one in PBEsol, which in a charged cell gives a BRMIX warning, as it starts from neutral atoms. Every run is a single point at a structure that r²SCAN relaxed in our DFT code, in a cell that a learned potential had quenched. A defect's structure is a minimum from a search about one site. It needn't be the lowest there, nor its charge the stable one. The cell has one defect for about 100 O, and a uniform background cancels any charge. Its O are matched to the perfect film's by the least movement, which also names any vacant site, and a distance from the defect is from the nearest of that site and its H. r²SCAN and LAK are meta-GGAs, and HSE06 is a screened hybrid. A quadrupole coupling, as NMR sees it, is C_Q = eQV_zz/h, where V_zz is the largest principal value in size of the electric field gradient at the nucleus, with the atoms at rest and no spin. η is that tensor's asymmetry, from 0 to 1, and near 1 the sign of C_Q means little. Q is 2.85783 for ²H, −25.58 for ¹⁷O, 772 for ¹¹⁵In, 107 for ⁷¹Ga and 122 for ⁶⁷Zn, in mb (Pyykkö, Mol. Phys. 116, 1328, 2018), the last good to 8%. The cores are frozen, so their polarisation is left out. The atoms described are any H, any hydroxyl's O, the nearest metal to any H on metal and, where electrons are trapped, the nearby metal or pair of metals whose spheres gain most s electrons in r²SCAN. Beside an H, those must also match the metals that hold the electrons in our DFT code. If that leaves no O or no metal, the most changed one is added, which is that within 4 Å whose 1s level the defect moves most, up or down. In, Ga and Zn count as bonded to O within 2.65, 2.35 and 2.5 Å, and to H within 2.45, 2.2 and 2.25, and H to O within 1.3.", "film's_making": "The film is modelled by 8 cubic, periodic and stoichiometric cells of 168 atoms, with no surface and no hydrogen of their own. A learned potential cooled each from a melt, at 3 K/ps from 1,900 to 700 K, at no pressure. r²SCAN relaxed the cells to zero pressure, though a cube keeps a shear stress of about 1 GPa, and aged them: it put a vacancy (neutral, and +2) or a proton at each O, or a hydride beside each metal atom, relaxed, undid that and relaxed again, and kept any form that was over 0.04 eV lower with no O–O or metal–metal bond. A wider search can still find lower ones. A sputtered or ALD film isn't made so, and its structure may differ.", "known_errors": "Against PySCF's r²SCAN with all electrons in 11 small molecules, the gradients at In, Ga and Zn were on average 10 to 12% too small with the usual potentials, and 2 to 4% with semicore ones, which free the next s and p shells. With either they were about 4% too small at O, and 3% too large at H. In four cells of amorphous InGaZnO₄, semicore potentials raised In's by 10%, Ga's by 9% and Zn's by 4%. No value here is corrected for that. In five defects' cells with the usual potentials, a cutoff of 600 eV or four k-points moved an element's in r²SCAN by under 1% on average. No larger cell was tried, and no second code has repeated a film.", "lab_check": "Against seven measured couplings of Zn, Ga and O in crystalline oxides and hydroxides, r²SCAN's median miss was 20%, which misses our bar of 15%, LAK's 20% and HSE06's 18%. r²SCAN's were 20 to 26% too small at three Ga, 43% at the one Zn, and up to 17% too large at three O. With semicore potentials, which we tried afterwards, its median miss was 18%. We found none at In or H, or in a film.", "series": "Quadrupole couplings: single H atoms in oxygen vacancies in amorphous InGaZnO₄ (cooled at 3 K/ps)", "cell": {"name": "cell 7, site 105", "atoms_with_no_defect": "In24 Ga24 Zn24 O96", "side_Å": 12.9, "film's_density_g/cm³": 5.88}, "charge": "−1", "hydrogen_is": "H on metal", "metals_about_the_vacant_site_in_the_perfect_film": "In2Ga", "atoms_within_4_Å_of_the_defect_or_described_below,_by_their_numbers_in_this_cell,_xyz_in_Å": "the vacant site: -0.76 1.09 -0.18; H 167: 0.00 0.00 0.00; Ga 32: -2.21 0.78 0.13; In 9: 1.16 0.47 -1.22; In 11: -0.58 2.78 0.50; O 137: 1.07 -0.88 1.97; O 73: 0.32 2.46 -1.91; O 129: -2.49 -0.78 -0.86; Zn 67: 1.37 0.97 2.04; O 133: 0.16 -0.78 -2.61; O 95: 1.67 2.19 0.46; O 151: -2.72 0.51 1.91; O 91: -0.97 -2.71 0.93; O 143: -0.17 2.13 2.67; O 120: 2.90 -0.70 -0.93; O 118: -3.87 1.58 -0.62; Zn 55: -0.54 -1.85 2.58; Zn 70: -1.74 -0.78 -2.64; Ga 38: -0.95 2.73 -3.17; O 87: -2.05 1.19 -3.37; Ga 41: -2.56 -2.35 0.11; O 138: -2.38 3.96 1.01; Zn 59: 0.66 -3.68 0.54; O 164: 0.33 4.74 -0.03; Ga 40: -3.87 3.32 0.24; In 7: 1.98 3.59 -1.21; Zn 53: -3.84 1.46 -2.61; O 156: 1.52 -3.46 -1.19; Ga 45: 2.53 -1.77 2.53", "about_this_form": ["A wider search in r²SCAN has since found a lower form at this site and charge.", "In r²SCAN this form's highest filled level lies over the conduction edge or within 0.3 eV of it, so in a larger cell the band may take its electrons.", "Its H is bonded as at charge +1, and metals nearby trap the two further electrons. Except in Ga-rich films with no In, such forms nearly always lie over their site's form at +1 in HSE06, even with the Fermi level at the conduction edge."], "nuclei": [{"nucleus": "²H of atom 167", "is": "an H on metal", "neighbours_(and_how_many_O_each_metal_has)": "In at 1.75 Å (5 O); nearest O at 2.41 and 2.73 Å", "C_Q_MHz": {"r²SCAN": 0.058, "LAK": 0.061, "HSE06": 0.059}, "η": {"r²SCAN": 0.06, "LAK": 0.08, "HSE06": 0.06}}, {"nucleus": "¹⁷O of atom 138", "is": "the most changed O within 4 Å", "neighbours_(and_how_many_O_each_metal_has)": "Ga at 1.80 Å (4 O), Zn at 1.91 Å (4 O), In at 2.21 Å (5 O)", "from_the_defect_Å": 3.5, "in_the_perfect_film": "Ga at 1.80 Å (4 O), Zn at 1.97 Å (4 O), In at 2.10 Å (5 O)", "moved_from_there_Å": 0.34, "in_the_perfect_film_in_r²SCAN": {"C_Q_MHz": 5.62, "η": 0.58}, "C_Q_MHz": {"r²SCAN": 4.73, "LAK": 4.4, "HSE06": 4.89}, "η": {"r²SCAN": 0.87, "LAK": 0.91, "HSE06": 0.89}}, {"nucleus": "¹¹⁵In of atom 9", "is": "the nearest metal to an H on metal", "neighbours": "O at 2.12, 2.12, 2.27, 2.40 and 2.46 Å; H at 1.75 Å; nearest metal In at 3.23 Å", "from_the_defect_Å": 1.75, "in_the_perfect_film": "O at 2.09, 2.12, 2.16, 2.19, 2.30 and 2.55 Å; nearest metal In at 3.18 Å", "moved_from_there_Å": 0.16, "in_the_perfect_film_in_r²SCAN": {"C_Q_MHz": 269, "η": 0.3}, "C_Q_MHz": {"r²SCAN": -239, "LAK": -237, "HSE06": -248}, "η": {"r²SCAN": 0.09, "LAK": 0.09, "HSE06": 0.09}}, {"nucleus": "¹¹⁵In of atom 11", "is": "a metal with a share of the trapped electrons", "neighbours": "O at 2.21, 2.23, 2.29, 2.33 and 2.60 Å; nearest metal Ga at 2.60 Å", "from_the_defect_Å": 1.83, "in_the_perfect_film": "O at 2.07, 2.10, 2.15, 2.16 and 2.21 Å; nearest metal Zn at 2.98 Å", "moved_from_there_Å": 0.36, "s_electrons_gained_in_r²SCAN": 0.13, "in_the_perfect_film_in_r²SCAN": {"C_Q_MHz": 150, "η": 0.55}, "C_Q_MHz": {"r²SCAN": -259, "LAK": -272, "HSE06": -275}, "η": {"r²SCAN": 0.71, "LAK": 0.66, "HSE06": 0.71}}, {"nucleus": "⁷¹Ga of atom 32", "is": "a metal with a share of the trapped electrons", "neighbours": "O at 1.87, 1.87 and 1.98 Å; nearest metal In at 2.60 Å", "from_the_defect_Å": 1.51, "in_the_perfect_film": "O at 1.80, 1.82, 1.82 and 1.90 Å; nearest metal Ga at 2.97 Å", "moved_from_there_Å": 0.41, "s_electrons_gained_in_r²SCAN": 0.09, "in_the_perfect_film_in_r²SCAN": {"C_Q_MHz": 18.1, "η": 0.27}, "C_Q_MHz": {"r²SCAN": -21.2, "LAK": -23.0, "HSE06": -22.2}, "η": {"r²SCAN": 0.93, "LAK": 0.89, "HSE06": 0.94}}], "other_atoms_within_4_Å": {"columns": "the atom (and its neighbours), its distance from the defect in Å, C_Q in MHz in the perfect film in r²SCAN, the same here in r²SCAN, LAK and HSE06, and η here in r²SCAN", "rows": ["O 137 (GaZn2) 2.41 3.65 4.95 4.70 5.08 0.03", "O 73 (In3Ga, was In2Ga) 2.46 4.84 3.71 3.50 3.91 0.83", "O 129 (Ga2Zn) 2.64 4.77 5.39 5.04 5.58 0.27", "Zn 67 (4 O) 2.64 23.2 -21.3 -21.5 -22.0 0.89", "O 133 (In2Zn) 2.73 5.38 5.16 4.73 5.41 0.16", "O 95 (In4Zn) 2.74 0.75 2.72 2.51 2.85 0.23", "O 151 (In2Ga) 2.92 4.34 4.02 3.62 4.29 0.49", "O 91 (GaZn2) 3.03 5.34 5.39 5.12 5.51 0.51", "O 143 (In2Zn2) 3.09 2.63 2.44 2.24 2.61 0.21", "O 120 (In2Ga) 3.13 5.26 4.65 4.28 4.89 0.39", "O 118 (InGa2Zn) 3.17 -0.82 1.68 1.61 1.67 0.47", "Zn 55 (4 O) 3.22 42.4 43.0 43.8 43.4 0.50", "Zn 70 (4 O) 3.24 -20.0 -19.3 -19.5 -19.8 0.79", "Ga 38 (4 O) 3.41 -16.4 -16.9 -16.9 -17.5 0.84", "O 87 (Ga2Zn2) 3.44 3.31 3.39 3.21 3.51 0.46", "Ga 41 (4 O) 3.47 -5.6 3.7 3.7 3.8 0.76", "Zn 59 (4 O) 3.78 -11.7 -11.6 -11.7 -11.9 0.55", "O 164 (In3Ga) 3.81 -2.72 -2.55 -2.44 -2.59 0.35", "Ga 40 (4 O) 3.85 20.3 23.2 23.2 24.1 0.67", "In 7 (6 O) 3.85 -225 -196 -193 -208 0.56", "Zn 53 (4 O) 3.94 9.7 11.4 11.7 11.6 0.06", "O 156 (Ga2Zn) 3.96 6.03 6.01 5.52 6.23 0.38", "Ga 45 (4 O) 4.00 12.8 16.4 16.4 17.0 0.39"]}, "run_times": ["r²SCAN ground state, with core levels and field gradients, in VASP, 2 runs (168 atoms): 641 to 1,044 s each on 16 vCPUs (Intel Xeon).", "LAK ground state, with core levels and field gradients, in VASP (168 atoms): 986 s on 16 vCPUs (AMD EPYC).", "HSE06 ground state, with core levels and field gradients, in VASP (168 atoms): 3,756 s on 16 vCPUs (AMD EPYC)."]}